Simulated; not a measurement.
{"material": "Pm-3m PrCd(111) on P6₃/mmc Tc(0001)", "family": "joints between two conductors", "design": {"substrate": "Tc", "film": "PrCd", "fit": 1}, "method": "One abrupt interface between two stoichiometric slabs in vacuum, at 0 K, with the film strained to the substrate. Indices are on the axes of each space group's standard setting. Each crystal was relaxed beforehand in r²SCAN+rVV10 in VASP. The learned potential PET-MAD ranked its faces and endings, and with D3 chose the arrangement, and but for magnetic metals and some other magnets set the film's thinning and inner displacements and each slab's far face, which DFT holds as they are. r²SCAN+rVV10 in our DFT code (PAW, 480 eV, dipole correction) relaxed up to 6 Å on each side of the interface, and the same atoms of each slab alone, for up to three pairs of endings. The values are those of the pair with the highest work of separation less the cost of its two cuts, which is the potential's less what the bare slabs gain in DFT.", "check_against_measurements": {"summary": "The works were compared with published values for 30 pairs. The 6 pairs of solid elements, whose values rest on estimated surface energies, were 0.27 J/m² off (root mean square), but the 24 of a metal on a carbide, nitride or boride, mostly measured as liquid drops and then raised by 28% (the median by which the solid metals' calculated surface energies exceed their liquids' measured surface tensions), were 1.3 J/m² too high on average, and their differences hardly beat predicting none (1.15 against 1.26 J/m²). The work functions of 41 faces, nearly all of elements, were 0.31 eV off, and 0.11 eV too low on average. Works between other compounds, and the distance, are unchecked. About a fifth of the library was added after this comparison: most of its magnets, ordered alloys and semimetals, every crystal of over 24 atoms, and those with Pr, Nd or a noble gas.", "properties": {"work of separation": {"bar": "missed, with an error in a change of 1.18 J/m², against a bar of 0.45 and 1.44 for predicting no change", "least_change_taken_as_resolved": "1.45 J/m²"}, "contact potential": {"bar": "missed, with an error in a change of 0.41 eV, against a bar of 0.30 and 0.82 for predicting no change", "least_change_taken_as_resolved": "0.45 eV"}}}, "warnings": ["The 4f electrons of Pr are held in the core, as for a trivalent atom, by pslibrary's PAW files with an added f projector that was set by agreement with VASP.", "Nothing tests how far the two crystals would react in time, or whether this interface could be grown. Other faces, endings or oxygen contents can give very different values."], "caution": "Some of these results are doubtful; see the notes after them.", "substrate": {"formula": "Tc", "space_group": "P6_3/mmc", "lattice_lengths_A": [2.733, 2.733, 4.377], "face": "(0001)", "cells_in_the_ending": 1, "outer_planes_before_relaxing": "Tc, Tc at 2.2 Å", "bare_work_function_eV": 4.76}, "film": {"formula": "PrCd", "space_group": "Pm-3m", "lattice_lengths_A": [3.85, 3.85, 3.85], "face": "(111)", "cells_in_the_ending": 1, "outer_planes_before_relaxing": "Cd, Pr at 1.1 Å, Cd at 2.2 Å", "on_the_relaxed_bare_face": "each element's outermost atom lies at a depth of 0.0 Å for Cd and 0.9 Å for Pr", "note": "The lattice lengths are the unstrained crystal's, and the bare levels the strained film's.", "bare_work_function_eV": 3.68}, "fit": "1 cell of PrCd(111) on 4 of Tc(0001), with [1-10] along [11-20], in 25.9 Å² and 36 atoms; the film is strained by +0.4% and +0.4% in the plane and −0.2% along its normal", "values": {"work_of_separation_J_per_m2": 2.73, "shortest_distance_across_A": 2.78, "contact_potential_eV": -1.08}, "standard_errors": {"work_of_separation_J_per_m2": 0.01, "contact_potential_eV": 0.56, "shortest_distance_across_A": 0.11}, "definitions": {"work_of_separation_J_per_m2": "The energy to part the interface into two relaxed slabs, with the film still strained.", "shortest_distance_across_A": "The shortest distance between an atom of the substrate and one of the film.", "contact_potential_eV": "The film's work function less the substrate's, on the bare faces that join.", "standard_errors": "Rough allowances for tied endings, a field in a slab, charge in r²SCAN's bands or a semimetal's gap on the k-mesh. They aren't statistical, and leave out the method's own error."}, "search": ["the learned potential PET-MAD, with D3's dispersion, relaxed 32 placings of 2 pairs of endings, and has a work of separation of 2.99 J/m² for this one", "Tc ends, before relaxing and in one cell of its face, in Tc, Tc at 2.2 Å", "PrCd ends, before relaxing and in one cell of its face, in Cd, Pr at 1.1 Å, Cd at 2.2 Å", "the potential has no spin, and was given La in place of Pr"], "other_endings": ["in the same DFT with PrCd ending in Pr, Cd at 1.1 Å, Pr at 2.2 Å, which ranks 0.00 J/m² behind: contact potential −2.20 eV and work of separation 2.71 J/m², with a bare work function of 2.56 eV for PrCd and Pr–Tc nearest across (its joined cell's furthest atom, of Pr, moved 0.63 Å; less sure, for a slab that may have changed form)", "another pair of endings ties with the first, in this ranking or in the potential's alone, so its values could have come first"], "bonding": "shortest distance across 2.78 Å (Cd–Tc, the film's atom first); contacts within 1.17 times their covalent radii and 0.7 Å of both atoms' shortest: Cd–Tc 23.2 per nm² at 2.78–3.08 Å, Pr–Tc 3.9 per nm² at 2.85 Å", "structure": {"cell_A": [[5.467, 0.0, 0.0], [-2.733, 4.734, 0.0], [0.0, 0.0, 38.4]], "symbols": "Tc Tc Tc Tc Tc Tc Tc Tc Tc Tc Tc Tc Tc Tc Tc Tc Tc Tc Tc Tc Tc Tc Tc Tc Pr Cd Pr Cd Pr Cd Pr Cd Pr Cd Pr Cd", "substrate_atoms": 24, "positions_from_the_learned_potential_A": [[0.01, 1.58, 6.76], [1.37, 0.8, 8.85], [0.0, 1.58, 11.06], [1.37, 0.78, 13.21], [0.02, 1.59, 15.41], [1.37, 0.83, 17.61], [-1.36, 3.95, 6.76], [0.01, 3.16, 8.85], [-1.37, 3.94, 11.06], [-0.01, 3.16, 13.21], [-1.37, 3.94, 15.53], [0.04, 3.13, 17.62], [2.74, 1.58, 6.76], [4.11, 0.8, 8.85], [2.73, 1.58, 11.06], [4.1, 0.79, 13.22], [2.71, 1.58, 15.41], [4.11, 0.78, 17.44], [1.37, 3.95, 6.76], [2.74, 3.16, 8.85], [1.37, 3.94, 11.06], [2.74, 3.16, 13.22], [1.36, 3.92, 15.4], [2.69, 3.13, 17.61], [1.33, 2.34, 31.64], [4.06, 0.76, 30.61], [-1.41, 3.92, 29.53], [1.33, 2.35, 28.42], [4.06, 0.77, 27.25], [-1.4, 3.93, 26.11], [1.33, 2.35, 25.0], [4.06, 0.77, 23.8], [-1.39, 3.93, 22.92], [1.34, 2.36, 21.3], [4.07, 0.78, 20.13], [-1.39, 3.93, 19.91]], "relaxed_positions_A": [[0.01, 1.58, 6.76], [1.37, 0.8, 8.85], [0.0, 1.58, 11.06], [1.37, 0.78, 13.17], [0.02, 1.59, 15.46], [1.37, 0.81, 17.56], [-1.36, 3.95, 6.76], [0.01, 3.16, 8.85], [-1.37, 3.94, 11.06], [0.0, 3.16, 13.17], [-1.37, 3.94, 15.5], [0.02, 3.14, 17.57], [2.74, 1.58, 6.76], [4.11, 0.8, 8.85], [2.73, 1.58, 11.06], [4.11, 0.78, 13.18], [2.72, 1.58, 15.47], [4.11, 0.78, 17.45], [1.37, 3.95, 6.76], [2.74, 3.16, 8.85], [1.37, 3.94, 11.06], [2.74, 3.15, 13.17], [1.36, 3.92, 15.46], [2.71, 3.14, 17.56], [1.33, 2.36, 31.56], [4.07, 0.78, 30.53], [-1.4, 3.94, 29.44], [1.33, 2.37, 28.34], [4.06, 0.79, 27.17], [-1.4, 3.95, 26.03], [1.34, 2.37, 24.92], [4.06, 0.8, 23.86], [-1.39, 3.94, 22.82], [1.36, 2.37, 20.21], [4.09, 0.79, 20.3], [-1.37, 3.95, 19.83]], "largest_force_eV_per_A": 0.018}, "notes_on_the_results": {"warnings": ["The joined cell has rearranged, moving an atom of Cd in PrCd by 1.4 Å, and another search could end elsewhere."]}, "run_times": ["structure search with the learned potential PET-MAD and D3 (36 atoms): 56 s on 16 vCPUs (AMD EPYC).", "r²SCAN+rVV10 relaxation of a slab in our DFT code, 5 runs (12 to 36 atoms): 40 to 278 s each on 16 vCPUs (AMD EPYC, Intel Xeon).", "r²SCAN+rVV10 single point of a slab in our DFT code, 5 runs (12 to 36 atoms): 23 to 133 s each on 16 vCPUs (Intel Xeon)."]}